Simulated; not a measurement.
{"material": "Cu₃Au(111) on IrO₂(101) (rutile structure)", "family": "metal films on metallic oxides", "design": {"metal": "Cu3Au(111)", "substrate": "IrO2(101)"}, "interface": "Cu₃Au(111) on IrO₂(101) (rutile structure)", "metal_structure": "L1₂", "model": "A clean film on a clean face, at 0 K. It is strained to a common cell with at least six of its atoms to a layer, and never to a smaller one or a multiple of that, even where the two lattices match, so it usually meets the face at many different sites. The work of adhesion is the work to part them, or twice the metal's surface energy if that is less. The contact angle follows from it by the Young–Dupré equation.", "method": "r²SCAN+rVV10 with PAW at 450 eV, in the DFT code. The learned potential PET-MAD searched for the face's reconstruction and the film's placing, and DFT relaxed the lowest that it found, with the ceramic's lower half held and the film's outer layers rigid. There is no dipole correction. Each material's crystal and surface energy, and an insulator's band edges, were calculated once beforehand, and aren't among this design's timed runs.", "check_against_measurements": {"summary": "No measurement of wetting was found for these crystals, so the values are unchecked. On insulating oxides and halides, the same method's changes were 0.73 J/m² off, against 0.84 for predicting none.", "properties": {}}, "known_limit": "There is no Hubbard U, and no spin unless the metal is a magnet, so the oxide's metal ions at the cut face may be poorly described.", "warnings": ["The film is perfectly ordered, and none of its elements is let gather at a face. Its contact angle is only formal."], "work_of_adhesion_J_per_m2": 2.27, "work_to_part_J_per_m2": 2.27, "work_to_part_before_sides_relax_J_per_m2": 2.59, "work_to_part_by_PET_MAD_J_per_m2": 1.78, "given_back_as_sides_relax_J_per_m2": {"film": 0.03, "ceramic": 0.28}, "contact_angle_degrees": 67, "metal_surface_energy_J_per_m2": 1.63, "ceramic_surface_energy_mean_of_both_faces_J_per_m2": 2.29, "first_layer_above_highest_ceramic_atom_angstrom": 1.79, "first_layer_to_nearest_ceramic_atom": {"Au–O": {"least_angstrom": 2.85, "mean_angstrom": 2.89, "film_atoms": 2, "film_atoms_near_the_least": 2, "near_means_within_angstrom": 0.35}, "Au–Ir": {"least_angstrom": 2.71, "mean_angstrom": 2.72, "film_atoms": 2, "film_atoms_near_the_least": 2, "near_means_within_angstrom": 0.35}, "Cu–O": {"least_angstrom": 1.9, "mean_angstrom": 2.21, "film_atoms": 6, "film_atoms_near_the_least": 4, "near_means_within_angstrom": 0.35}, "Cu–Ir": {"least_angstrom": 2.66, "mean_angstrom": 2.96, "film_atoms": 6, "film_atoms_near_the_least": 2, "near_means_within_angstrom": 0.35}}, "in_the_top_angstrom_of_a_cell_of_the_bare_face": "2 O and 2 Ir", "area_angstrom2": 49.0, "film_principal_strains": [0.0421, -0.0171], "angle_as_laid_between_film_shortest_in_plane_bond_and_face_shortest_repeat_degrees": 31.5, "k_mesh": [5, 3, 1], "crystals": ["IrO₂ is indexed in P42/mnm, with a = 4.473 Å, c = 3.159 Å, as DFT relaxed it. It started from the Crystallography Open Database's entry 2101854, which PET-MAD relaxed first.", "Cu₃Au is indexed in Pm-3m, with a = 3.716 Å, as DFT relaxed it. It started from the Crystallography Open Database's entry 9013496, which PET-MAD relaxed first."], "structure_relaxed_by_PET_MAD": {"cell_angstrom": [[-5.476, 0.0, 0.0], [0.0, -8.946, 0.0], [0.0, 0.0, 28.503]], "elements": ["O", "O", "O", "O", "Ir", "Ir", "Ir", "Ir", "O", "O", "O", "O", "O", "O", "O", "O", "Ir", "Ir", "Ir", "Ir", "O", "O", "O", "O", "O", "O", "O", "O", "Ir", "Ir", "Ir", "Ir", "O", "O", "O", "O", "O", "O", "O", "O", "Ir", "Ir", "Ir", "Ir", "O", "O", "O", "O", "Cu", "Cu", "Cu", "Cu", "Cu", "Cu", "Au", "Au", "Cu", "Cu", "Cu", "Cu", "Cu", "Cu", "Au", "Au", "Cu", "Cu", "Cu", "Cu", "Cu", "Cu", "Au", "Au", "Cu", "Cu", "Cu", "Cu", "Cu", "Cu", "Au", "Au"], "positions_angstrom": [[-4.79, -1.358, 5.5], [-4.79, -5.831, 5.5], [-2.052, -0.879, 5.5], [-2.052, -5.352, 5.5], [-3.577, -4.578, 6.265], [-3.577, -0.105, 6.265], [-0.839, -2.132, 6.265], [-0.839, -6.605, 6.265], [-2.476, -3.113, 7.021], [-2.476, -7.586, 7.021], [-5.214, -3.597, 7.021], [-5.214, -8.07, 7.021], [-1.123, -1.388, 8.056], [-1.123, -5.862, 8.056], [-3.861, -0.848, 8.056], [-3.861, -5.322, 8.056], [-5.468, -4.452, 8.81], [-5.468, -8.925, 8.81], [-2.73, -2.258, 8.81], [-2.73, -6.731, 8.81], [-4.339, -3.092, 9.618], [-4.339, -7.565, 9.618], [-1.601, -3.618, 9.618], [-1.601, -8.091, 9.618], [-2.938, -1.381, 10.613], [-2.938, -5.857, 10.613], [-0.2, -0.852, 10.614], [-0.201, -5.329, 10.612], [-1.807, -4.474, 11.412], [-1.808, -0.003, 11.418], [-4.546, -2.234, 11.412], [-4.545, -6.704, 11.415], [-0.68, -3.086, 12.145], [-0.684, -7.557, 12.164], [-3.418, -3.622, 12.152], [-3.419, -8.093, 12.169], [-4.768, -1.382, 13.228], [-4.758, -5.852, 13.233], [-2.02, -0.852, 13.24], [-2.029, -5.324, 13.225], [-3.628, -4.466, 14.039], [-3.636, -8.94, 14.035], [-0.89, -2.234, 14.044], [-0.898, -6.709, 14.027], [-2.457, -3.11, 14.785], [-2.493, -7.557, 14.798], [-5.199, -3.591, 14.782], [-5.23, -8.085, 14.787], [-4.98, -3.375, 16.662], [-2.236, -7.863, 16.675], [-3.615, -5.59, 16.457], [-0.882, -10.112, 16.458], [-2.35, -3.421, 16.664], [-5.085, -7.895, 16.681], [-0.871, -5.621, 16.526], [-3.615, -10.059, 16.522], [-2.264, -4.907, 18.705], [-5.004, -9.391, 18.714], [-0.91, -7.125, 18.74], [-3.649, -2.645, 18.738], [-5.02, -4.9, 18.715], [-2.267, -9.373, 18.707], [-3.656, -7.119, 18.719], [-0.912, -2.658, 18.72], [-5.012, -6.45, 20.858], [-2.274, -10.923, 20.858], [-0.905, -4.213, 20.858], [-3.643, -8.686, 20.858], [-2.274, -6.45, 20.858], [-5.012, -10.923, 20.858], [-3.643, -4.213, 20.858], [-0.905, -8.686, 20.858], [-5.012, -3.468, 23.003], [-2.274, -7.941, 23.003], [-3.643, -5.704, 23.003], [-0.905, -10.177, 23.003], [-2.274, -3.468, 23.003], [-5.012, -7.941, 23.003], [-0.905, -5.704, 23.003], [-3.643, -10.177, 23.003]]}, "structure_relaxed_by_DFT": {"cell_angstrom": [[-5.476, 0.0, 0.0], [0.0, -8.946, 0.0], [0.0, 0.0, 28.503]], "elements": ["O", "O", "O", "O", "Ir", "Ir", "Ir", "Ir", "O", "O", "O", "O", "O", "O", "O", "O", "Ir", "Ir", "Ir", "Ir", "O", "O", "O", "O", "O", "O", "O", "O", "Ir", "Ir", "Ir", "Ir", "O", "O", "O", "O", "O", "O", "O", "O", "Ir", "Ir", "Ir", "Ir", "O", "O", "O", "O", "Cu", "Cu", "Cu", "Cu", "Cu", "Cu", "Au", "Au", "Cu", "Cu", "Cu", "Cu", "Cu", "Cu", "Au", "Au", "Cu", "Cu", "Cu", "Cu", "Cu", "Cu", "Au", "Au", "Cu", "Cu", "Cu", "Cu", "Cu", "Cu", "Au", "Au"], "positions_angstrom": [[-4.79, -1.358, 5.5], [-4.79, -5.831, 5.5], [-2.052, -0.879, 5.5], [-2.052, -5.352, 5.5], [-3.577, -4.578, 6.265], [-3.577, -0.105, 6.265], [-0.839, -2.132, 6.265], [-0.839, -6.605, 6.265], [-2.476, -3.113, 7.021], [-2.476, -7.586, 7.021], [-5.214, -3.597, 7.021], [-5.214, -8.07, 7.021], [-1.123, -1.388, 8.056], [-1.123, -5.862, 8.056], [-3.861, -0.848, 8.056], [-3.861, -5.322, 8.056], [-5.468, -4.452, 8.81], [-5.468, -8.925, 8.81], [-2.73, -2.258, 8.81], [-2.73, -6.731, 8.81], [-4.339, -3.092, 9.618], [-4.339, -7.565, 9.618], [-1.601, -3.618, 9.618], [-1.601, -8.091, 9.618], [-2.929, -1.397, 10.61], [-2.929, -5.87, 10.61], [-0.192, -0.836, 10.61], [-0.192, -5.309, 10.61], [-1.812, -4.474, 11.406], [-1.812, -0.002, 11.406], [-4.55, -2.231, 11.404], [-4.55, -6.7, 11.406], [-0.705, -3.061, 12.136], [-0.708, -7.532, 12.143], [-3.445, -3.645, 12.14], [-3.443, -8.112, 12.146], [-4.762, -1.388, 13.204], [-4.759, -5.863, 13.215], [-2.019, -0.828, 13.219], [-2.023, -5.306, 13.212], [-3.629, -4.456, 14.017], [-3.637, -8.929, 13.996], [-0.891, -2.233, 14.01], [-0.901, -6.712, 13.993], [-2.47, -3.088, 14.734], [-2.514, -7.531, 14.74], [-5.21, -3.592, 14.732], [-5.243, -8.097, 14.722], [-4.944, -3.409, 16.602], [-2.199, -7.898, 16.592], [-3.598, -5.618, 16.408], [-0.868, -10.136, 16.452], [-2.329, -3.441, 16.598], [-5.065, -7.91, 16.604], [-0.86, -5.637, 16.484], [-3.612, -10.076, 16.467], [-2.256, -4.931, 18.63], [-4.987, -9.416, 18.649], [-0.899, -7.151, 18.662], [-3.638, -2.666, 18.657], [-5.002, -4.926, 18.646], [-2.252, -9.397, 18.629], [-3.643, -7.148, 18.631], [-0.901, -2.692, 18.645], [-5.004, -6.464, 20.757], [-2.266, -10.937, 20.757], [-0.896, -4.227, 20.757], [-3.635, -8.7, 20.757], [-2.266, -6.464, 20.757], [-5.004, -10.937, 20.757], [-3.635, -4.227, 20.757], [-0.896, -8.7, 20.757], [-5.004, -3.482, 22.902], [-2.266, -7.955, 22.902], [-3.635, -5.718, 22.902], [-0.896, -10.191, 22.902], [-2.266, -3.482, 22.902], [-5.004, -7.955, 22.902], [-0.896, -5.718, 22.902], [-3.635, -10.191, 22.902]]}, "run_times": ["search of a film's placings with PET-MAD (80 atoms): 62 s on 16 vCPUs (Intel Xeon).", "r²SCAN+rVV10 relaxation of a slab, 5 runs (32 to 80 atoms): 35 to 176 s each on 16 vCPUs (AMD EPYC)."]}